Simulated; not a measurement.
{"series": "Guests on Ti's site in PbTiO3 (P4mm)", "what_changes": "the guest", "about": "These values are gathered from the members' own records, and the series may have further members that aren't given here. A pair of members is compared in the methods that have both. The methods disagree on it if two put it in opposite orders, each by more than any stated margin, and it's otherwise too close to tell if one is within that margin. Signs are counted likewise. A percentage is null where the mean size is within the margin. Agreement between methods doesn't show that they're right.", "quantities": [{"quantity": "the donor level, at which it stops being positive, in eV below the conduction-band bottom", "methods_and_checks": ["Each member is one guest atom in a supercell at one k-point, corrected for the cell's size, and usually by a larger cell in r²SCAN, which in narrow gaps has four. With VASP its structures were searched for in PBEsol and relaxed in r²SCAN, with rVV10 where that is named. The hybrids HSE06 and DD-RSH-CAM, in our DFT code, start mainly from those and from each other's, and r²SCAN's levels are set against HSE06's band edges, so the three aren't independent. Spin–orbit coupling is left out. Where an element has several sites, members may be on different ones. A value that isn't settled is left out, and the members' own records have further doubts. On 104 measured levels r²SCAN was 14% of the gap off on average, which passed our mark. It missed on 3d metals on a site and in Ge. On 105 measured levels HSE06 was 13% of the gap off on average, which passed our mark. It missed on 3d metals on a site, on interstitials and in Ge. On 98 measured levels DD-RSH-CAM was 16% of the gap off on average, which passed our mark. It missed on 3d metals on a site, on interstitials, in Ge, on single acceptors, on interstitial hydrogen and on 3d metals. The tests of the method as it's run here weren't blind: the calculation, and our rules for which values count, were refined after results on those cases had been seen, though nothing was fitted to them. In earlier blind tests against measurement, all three passed our mark on hydrogen and missed it on single donors, and r²SCAN passed it on 3d metals and missed it on single acceptors. A level in the gap is never negative, so the tally of signs says nothing here."], "members": [{"member": "Li", "note": "None is counted, though there may be one, in DD-RSH-CAM. It isn't settled in r²SCAN and HSE06."}, {"member": "Be", "note": "None is counted, though there may be one, in each method."}, {"member": "C", "note": "It is (+2/0) in each method.", "r²SCAN": 2.95, "HSE06": 3.0, "DD-RSH-CAM": 3.46}, {"member": "Na", "note": "None is counted, though there may be one, in r²SCAN. It isn't settled in HSE06 and DD-RSH-CAM."}, {"member": "Mg", "note": "None is counted, though there may be one, in r²SCAN and DD-RSH-CAM. It isn't settled in HSE06."}, {"member": "Al", "note": "None is counted, though there may be one, in r²SCAN. It isn't settled in HSE06 and DD-RSH-CAM."}, {"member": "Si", "note": "None is counted, though there may be one, in r²SCAN. It isn't settled in HSE06 and DD-RSH-CAM."}, {"member": "P", "note": "It rests on a trapped carrier's orbital in r²SCAN.", "r²SCAN": 0.29, "HSE06": 0.41, "DD-RSH-CAM": 1.12}, {"member": "K", "note": "None is counted, though there may be one, in r²SCAN. It isn't settled in HSE06 and DD-RSH-CAM."}, {"member": "Ca", "note": "None is counted, though there may be one, in each method."}, {"member": "V", "r²SCAN": 1.61, "HSE06": 2.07, "DD-RSH-CAM": 3.15}, {"member": "Cr", "r²SCAN": 2.12, "HSE06": 2.54, "DD-RSH-CAM": 3.78}, {"member": "Mn", "note": "None was found in HSE06. It isn't settled in DD-RSH-CAM. It has no larger supercell. It was also given starting structures that our other runs suggested, which other members may have lacked.", "r²SCAN": 3.02}, {"member": "Fe", "note": "It is (+1/−1) in r²SCAN. It isn't settled in HSE06 and DD-RSH-CAM.", "r²SCAN": 2.68}, {"member": "Co", "note": "None is counted, though there may be one, in r²SCAN. It isn't settled in HSE06 and DD-RSH-CAM."}, {"member": "Ni", "note": "It isn't settled in HSE06 and DD-RSH-CAM. In DD-RSH-CAM a state came from a start with a further trapped hole, which r²SCAN wasn't given.", "r²SCAN": 2.9}, {"member": "Zn", "note": "None is counted, though there may be one, in r²SCAN and DD-RSH-CAM. It isn't settled in HSE06."}, {"member": "Ga", "note": "None is counted, though there may be one, in r²SCAN. It isn't settled in HSE06 and DD-RSH-CAM."}, {"member": "Ge", "note": "None is counted, though there may be one, in r²SCAN. It isn't settled in HSE06 and DD-RSH-CAM."}, {"member": "As", "note": "It is (+1/−1) in each method.", "r²SCAN": 1.17, "HSE06": 1.24, "DD-RSH-CAM": 1.77}, {"member": "Sr", "note": "None is counted, though there may be one, in HSE06 and DD-RSH-CAM. It isn't settled in r²SCAN."}, {"member": "Zr", "note": "None was found in each method."}, {"member": "Nb", "note": "A hydrogen-like model gives it in r²SCAN. A spread carrier makes it less sure in HSE06.", "r²SCAN": 0.01, "HSE06": 0.29, "DD-RSH-CAM": 0.75}, {"member": "Mo", "r²SCAN": 0.67, "HSE06": 0.71, "DD-RSH-CAM": 1.35}, {"member": "Ru", "r²SCAN": 1.73, "HSE06": 1.99, "DD-RSH-CAM": 2.6}, {"member": "Rh", "r²SCAN": 2.45, "HSE06": 2.68, "DD-RSH-CAM": 3.34}, {"member": "Pd", "note": "None is counted, though there may be one, in each method."}, {"member": "Cd", "note": "None is counted, though there may be one, in each method."}, {"member": "In", "note": "None is counted, though there may be one, in r²SCAN. It isn't settled in HSE06 and DD-RSH-CAM."}, {"member": "Sn", "note": "None is counted, though there may be one, in r²SCAN. It isn't settled in HSE06 and DD-RSH-CAM."}, {"member": "Sb", "note": "It is (+1/−1) in each method.", "r²SCAN": 0.72, "HSE06": 0.74, "DD-RSH-CAM": 1.23}, {"member": "Ba", "note": "None is counted, though there may be one, in each method."}, {"member": "Ce", "note": "It is (+2/0) in r²SCAN. It isn't settled in HSE06 and DD-RSH-CAM.", "r²SCAN": 3.01}, {"member": "Er", "note": "None is counted, though there may be one, in r²SCAN. It isn't settled in HSE06 and DD-RSH-CAM. Its 4f electrons are held in the core."}, {"member": "Hf", "note": "None was found in each method."}, {"member": "Ta", "note": "It rests on a trapped carrier's orbital in r²SCAN.", "r²SCAN": 0.17, "HSE06": 0.35, "DD-RSH-CAM": 1.05}, {"member": "W", "note": "A spread carrier makes it less sure in HSE06. None is counted, though there may be one, in r²SCAN.", "HSE06": 0.12, "DD-RSH-CAM": 0.38}, {"member": "Re", "r²SCAN": 1.23, "HSE06": 1.18, "DD-RSH-CAM": 1.86}, {"member": "Ir", "r²SCAN": 1.97, "HSE06": 2.02, "DD-RSH-CAM": 2.54}, {"member": "Pt", "note": "It rests on a trapped carrier's orbital in r²SCAN.", "r²SCAN": 2.62, "HSE06": 2.91, "DD-RSH-CAM": 3.21}, {"member": "Au", "r²SCAN": 2.72, "HSE06": 2.88, "DD-RSH-CAM": 3.76}, {"member": "Bi", "note": "It is (+1/−1) in each method.", "r²SCAN": 2.21, "HSE06": 2.17, "DD-RSH-CAM": 2.67}], "agreement": {"margin": 0.05, "all methods": {"on_each_member's_sign": {"agree": 16, "disagree": 0, "too_close_to_tell": 1}, "on_each_pair's_order": {"agree": 122, "disagree": 11, "too_close_to_tell": 3}}, "HSE06 against r²SCAN": {"on_each_member's_sign": {"agree": 15, "disagree": 0, "too_close_to_tell": 1}, "on_each_pair's_order": {"agree": 113, "disagree": 3, "too_close_to_tell": 4}, "mean_difference": 0.159, "mean_absolute_difference_as_percent_of_the_mean_size": 11.0, "mean_absolute_difference_in_changes_between_members_as_percent_of_their_mean_size": 15.8}, "DD-RSH-CAM against r²SCAN": {"on_each_member's_sign": {"agree": 15, "disagree": 0, "too_close_to_tell": 1}, "on_each_pair's_order": {"agree": 108, "disagree": 10, "too_close_to_tell": 2}, "mean_difference": 0.812, "mean_absolute_difference_as_percent_of_the_mean_size": 52.8, "mean_absolute_difference_in_changes_between_members_as_percent_of_their_mean_size": 32.4}}}, {"quantity": "formation energy from the elements at 0 K, with the Fermi level in mid-gap, in eV", "methods_and_checks": ["The guest comes from its element at 0 K, and any atom that it replaces returns to its own, so no compound limits their chemical potentials. The Fermi level is in the middle of HSE06's gap, and each method has its own lowest charge there. The elements have r²SCAN's structures and magnetic orders in each method, but for weak moments and moves worth under 0.05 eV, and any change that r²SCAN found in a larger supercell is added in each. Unless it's noted otherwise, the r²SCAN and rev-vdW-DF2 values are VASP's, shifted by our DFT code's difference from it on single points in r²SCAN. The HSE06 value comes from the same code and supercells as its levels, with no dispersion forces. The rev-vdW-DF2 value comes from single points in VASP on r²SCAN's structures and spins, at each charge within 0.5 eV of the lowest in r²SCAN. HSE06's and rev-vdW-DF2's formation energies haven't been checked against measurements."], "members": [{"member": "Li", "note": "HSE06's value rests on elemental Ti, and a hybrid is poorly suited to a metal with partly filled d bands.", "r²SCAN": 5.0, "HSE06": 5.12, "rev-vdW-DF2": 4.48}, {"member": "Be", "note": "HSE06's value rests on elemental Ti, and a hybrid is poorly suited to a metal with partly filled d bands.", "r²SCAN": 4.07, "HSE06": 4.15, "rev-vdW-DF2": 3.65}, {"member": "C", "note": "HSE06's value rests on elemental Ti, and a hybrid is poorly suited to a metal with partly filled d bands.", "r²SCAN": 6.96, "HSE06": 6.62, "rev-vdW-DF2": 6.6}, {"member": "Na", "note": "HSE06's value rests on elemental Ti, and a hybrid is poorly suited to a metal with partly filled d bands.", "r²SCAN": 5.67, "HSE06": 5.89, "rev-vdW-DF2": 5.35}, {"member": "Mg", "note": "HSE06's value rests on elemental Ti, and a hybrid is poorly suited to a metal with partly filled d bands.", "r²SCAN": 2.88, "HSE06": 3.09, "rev-vdW-DF2": 2.55}, {"member": "Al", "note": "HSE06's value rests on elemental Ti, and a hybrid is poorly suited to a metal with partly filled d bands.", "r²SCAN": 1.61, "HSE06": 1.8, "rev-vdW-DF2": 1.37}, {"member": "Si", "note": "HSE06's value rests on elemental Ti, and a hybrid is poorly suited to a metal with partly filled d bands.", "r²SCAN": 2.33, "HSE06": 2.42, "rev-vdW-DF2": 2.12}, {"member": "P", "note": "HSE06's value rests on elemental Ti, and a hybrid is poorly suited to a metal with partly filled d bands.", "r²SCAN": 3.81, "HSE06": 3.53, "rev-vdW-DF2": 3.96}, {"member": "K", "note": "HSE06's value rests on elemental Ti, and a hybrid is poorly suited to a metal with partly filled d bands.", "r²SCAN": 7.06, "HSE06": 7.32, "rev-vdW-DF2": 6.57}, {"member": "Ca", "note": "HSE06's value rests on elemental Ti, and a hybrid is poorly suited to a metal with partly filled d bands.", "r²SCAN": 2.54, "HSE06": 2.78, "rev-vdW-DF2": 2.18}, {"member": "Sc", "note": "HSE06's value rests on elemental Sc and Ti, and a hybrid is poorly suited to a metal with partly filled d bands.", "r²SCAN": -0.06, "HSE06": -0.06, "rev-vdW-DF2": -0.17}, {"member": "V", "note": "The charge in mid-gap is 0 in r²SCAN, 0 in HSE06, +1 in rev-vdW-DF2. HSE06's value rests on elemental Ti and V, and a hybrid is poorly suited to a metal with partly filled d bands.", "r²SCAN": 2.06, "HSE06": 1.7, "rev-vdW-DF2": 2.09}, {"member": "Mn", "note": "The charge in mid-gap is −1 in r²SCAN, −2 in HSE06, 0 in rev-vdW-DF2. HSE06's value rests on elemental Mn and Ti, and a hybrid is poorly suited to a magnetic metal. It has no larger supercell. It was also given starting structures that our other runs suggested, which other members may have lacked.", "r²SCAN": 4.42, "HSE06": 4.21, "rev-vdW-DF2": 4.57}, {"member": "Fe", "r²SCAN": 5.29, "rev-vdW-DF2": 5.59}, {"member": "Co", "r²SCAN": 6.52, "rev-vdW-DF2": 6.87}, {"member": "Ni", "note": "In DD-RSH-CAM a state came from a start with a further trapped hole, which r²SCAN wasn't given.", "r²SCAN": 6.72, "rev-vdW-DF2": 7.09}, {"member": "Cu", "r²SCAN": 7.8, "rev-vdW-DF2": 7.6}, {"member": "Zn", "note": "HSE06's value rests on elemental Ti, and a hybrid is poorly suited to a metal with partly filled d bands.", "r²SCAN": 5.64, "HSE06": 5.73, "rev-vdW-DF2": 5.38}, {"member": "Ga", "note": "HSE06's value rests on elemental Ti, and a hybrid is poorly suited to a metal with partly filled d bands.", "r²SCAN": 4.39, "HSE06": 4.51, "rev-vdW-DF2": 4.2}, {"member": "Ge", "note": "HSE06's value rests on elemental Ti, and a hybrid is poorly suited to a metal with partly filled d bands.", "r²SCAN": 5.03, "HSE06": 5.07, "rev-vdW-DF2": 4.83}, {"member": "As", "note": "HSE06's value rests on elemental Ti, and a hybrid is poorly suited to a metal with partly filled d bands.", "r²SCAN": 6.77, "HSE06": 6.67, "rev-vdW-DF2": 6.58}, {"member": "Sr", "note": "HSE06's value rests on elemental Ti, and a hybrid is poorly suited to a metal with partly filled d bands.", "r²SCAN": 3.52, "HSE06": 3.7, "rev-vdW-DF2": 3.21}, {"member": "Y", "note": "HSE06's value rests on elemental Ti and Y, and a hybrid is poorly suited to a metal with partly filled d bands.", "r²SCAN": 0.31, "HSE06": 0.35, "rev-vdW-DF2": 0.24}, {"member": "Zr", "note": "HSE06's value rests on elemental Ti and Zr, and a hybrid is poorly suited to a metal with partly filled d bands.", "r²SCAN": -0.61, "HSE06": -0.58, "rev-vdW-DF2": -0.52}, {"member": "Nb", "note": "HSE06's value rests on elemental Nb and Ti, and a hybrid is poorly suited to a metal with partly filled d bands.", "r²SCAN": 0.7, "HSE06": 0.72, "rev-vdW-DF2": 0.8}, {"member": "Mo", "note": "The charge in mid-gap is +2 in r²SCAN, +1 in HSE06, +2 in rev-vdW-DF2. HSE06's value rests on elemental Mo and Ti, and a hybrid is poorly suited to a metal with partly filled d bands.", "r²SCAN": 3.65, "HSE06": 3.91, "rev-vdW-DF2": 3.57}, {"member": "Ru", "note": "HSE06's value rests on elemental Ru and Ti, and a hybrid is poorly suited to a metal with partly filled d bands.", "r²SCAN": 7.43, "HSE06": 7.29, "rev-vdW-DF2": 7.42}, {"member": "Rh", "note": "HSE06's value rests on elemental Rh and Ti, and a hybrid is poorly suited to a metal with partly filled d bands.", "r²SCAN": 7.91, "HSE06": 7.68, "rev-vdW-DF2": 7.66}, {"member": "Pd", "note": "HSE06's value rests on elemental Pd and Ti, and a hybrid is poorly suited to a metal with partly filled d bands.", "r²SCAN": 9.02, "HSE06": 8.85, "rev-vdW-DF2": 8.63}, {"member": "Cd", "note": "HSE06's value rests on elemental Ti, and a hybrid is poorly suited to a metal with partly filled d bands.", "r²SCAN": 6.51, "HSE06": 6.76, "rev-vdW-DF2": 6.33}, {"member": "In", "note": "HSE06's value rests on elemental Ti, and a hybrid is poorly suited to a metal with partly filled d bands.", "r²SCAN": 5.12, "HSE06": 5.41, "rev-vdW-DF2": 5.14}, {"member": "Sn", "note": "HSE06's value rests on elemental Ti, and a hybrid is poorly suited to a metal with partly filled d bands.", "r²SCAN": 5.05, "HSE06": 5.24, "rev-vdW-DF2": 4.96}, {"member": "Sb", "note": "HSE06's value rests on elemental Ti, and a hybrid is poorly suited to a metal with partly filled d bands. The shift of VASP's values is 0.22 eV upwards.", "r²SCAN": 5.98, "HSE06": 6.08, "rev-vdW-DF2": 6.04}, {"member": "Ba", "note": "HSE06's value rests on elemental Ti, and a hybrid is poorly suited to a metal with partly filled d bands.", "r²SCAN": 4.74, "HSE06": 4.9, "rev-vdW-DF2": 4.33}, {"member": "Ce", "r²SCAN": 0.45, "rev-vdW-DF2": 0.57}, {"member": "Er", "note": "HSE06's value rests on elemental Ti, and a hybrid is poorly suited to a metal with partly filled d bands. The shift of VASP's values is 0.48 eV upwards. The 4f electrons of Er are held in the core, in the metal too, which may move all these values alike by some tenths of an eV. Its 4f electrons are held in the core.", "r²SCAN": 0.38, "HSE06": 0.53, "rev-vdW-DF2": 0.43}, {"member": "Hf", "note": "HSE06's value rests on elemental Hf and Ti, and a hybrid is poorly suited to a metal with partly filled d bands. The shift of VASP's values is 0.37 eV upwards.", "r²SCAN": -0.81, "HSE06": -0.7, "rev-vdW-DF2": -0.66}, {"member": "Ta", "note": "HSE06's value rests on elemental Ta and Ti, and a hybrid is poorly suited to a metal with partly filled d bands.", "r²SCAN": 0.07, "HSE06": 0.11, "rev-vdW-DF2": 0.22}, {"member": "W", "note": "HSE06's value rests on elemental Ti and W, and a hybrid is poorly suited to a metal with partly filled d bands. The shift of VASP's values is 0.25 eV downwards.", "r²SCAN": 2.68, "HSE06": 2.9, "rev-vdW-DF2": 2.67}, {"member": "Re", "note": "HSE06's value rests on elemental Re and Ti, and a hybrid is poorly suited to a metal with partly filled d bands. The shift of VASP's values is 0.40 eV downwards.", "r²SCAN": 5.72, "HSE06": 5.86, "rev-vdW-DF2": 5.66}, {"member": "Ir", "note": "HSE06's value rests on elemental Ir and Ti, and a hybrid is poorly suited to a metal with partly filled d bands.", "r²SCAN": 8.6, "HSE06": 8.52, "rev-vdW-DF2": 8.22}, {"member": "Pt", "note": "HSE06's value rests on elemental Pt and Ti, and a hybrid is poorly suited to a metal with partly filled d bands.", "r²SCAN": 9.18, "HSE06": 9.24, "rev-vdW-DF2": 8.83}, {"member": "Au", "note": "HSE06's value rests on elemental Ti, and a hybrid is poorly suited to a metal with partly filled d bands.", "r²SCAN": 9.63, "HSE06": 9.83, "rev-vdW-DF2": 9.11}, {"member": "Bi", "note": "HSE06's value rests on elemental Ti, and a hybrid is poorly suited to a metal with partly filled d bands.", "r²SCAN": 7.41, "HSE06": 7.61, "rev-vdW-DF2": 6.93}], "agreement": {"margin": 0.1, "all methods": {"on_each_member's_sign": {"agree": 42, "disagree": 0, "too_close_to_tell": 2}, "on_each_pair's_order": {"agree": 901, "disagree": 16, "too_close_to_tell": 29}}, "rev-vdW-DF2 against r²SCAN": {"on_each_member's_sign": {"agree": 42, "disagree": 0, "too_close_to_tell": 2}, "on_each_pair's_order": {"agree": 909, "disagree": 11, "too_close_to_tell": 26}, "mean_difference": -0.134, "mean_absolute_difference_as_percent_of_the_mean_size": 5.0, "mean_absolute_difference_in_changes_between_members_as_percent_of_their_mean_size": 8.4}, "HSE06 against r²SCAN": {"on_each_member's_sign": {"agree": 37, "disagree": 0, "too_close_to_tell": 2}, "on_each_pair's_order": {"agree": 720, "disagree": 3, "too_close_to_tell": 18}, "mean_difference": 0.0613, "mean_absolute_difference_as_percent_of_the_mean_size": 3.5, "mean_absolute_difference_in_changes_between_members_as_percent_of_their_mean_size": 5.7}}}, {"quantity": "its charge with the Fermi level in mid-gap", "methods_and_checks": ["Each member is one guest atom in a supercell at one k-point, corrected for the cell's size, and usually by a larger cell in r²SCAN, which in narrow gaps has four. With VASP its structures were searched for in PBEsol and relaxed in r²SCAN, with rVV10 where that is named. The hybrids HSE06 and DD-RSH-CAM, in our DFT code, start mainly from those and from each other's, and r²SCAN's levels are set against HSE06's band edges, so the three aren't independent. Spin–orbit coupling is left out. Where an element has several sites, members may be on different ones. A value that isn't settled is left out, and the members' own records have further doubts. On 104 measured levels r²SCAN was 14% of the gap off on average, which passed our mark. It missed on 3d metals on a site and in Ge. On 105 measured levels HSE06 was 13% of the gap off on average, which passed our mark. It missed on 3d metals on a site, on interstitials and in Ge. On 98 measured levels DD-RSH-CAM was 16% of the gap off on average, which passed our mark. It missed on 3d metals on a site, on interstitials, in Ge, on single acceptors, on interstitial hydrogen and on 3d metals. The tests of the method as it's run here weren't blind: the calculation, and our rules for which values count, were refined after results on those cases had been seen, though nothing was fitted to them. In earlier blind tests against measurement, all three passed our mark on hydrogen and missed it on single donors, and r²SCAN passed it on 3d metals and missed it on single acceptors. In the tallies, a charge of 0 or two equal charges count as too close to tell."], "members": [{"member": "Li", "r²SCAN": -3.0, "HSE06": -3.0, "DD-RSH-CAM": -3.0}, {"member": "Be", "r²SCAN": -2.0, "HSE06": -2.0, "DD-RSH-CAM": -2.0}, {"member": "C", "r²SCAN": 0.0, "HSE06": 0.0, "DD-RSH-CAM": 0.0}, {"member": "Na", "r²SCAN": -3.0, "HSE06": -3.0, "DD-RSH-CAM": -3.0}, {"member": "Mg", "r²SCAN": -2.0, "HSE06": -2.0, "DD-RSH-CAM": -2.0}, {"member": "Al", "r²SCAN": -1.0, "HSE06": -1.0, "DD-RSH-CAM": -1.0}, {"member": "Si", "r²SCAN": 0.0, "HSE06": 0.0, "DD-RSH-CAM": 0.0}, {"member": "P", "r²SCAN": 1.0, "HSE06": 1.0, "DD-RSH-CAM": 1.0}, {"member": "K", "r²SCAN": -3.0, "HSE06": -3.0, "DD-RSH-CAM": -3.0}, {"member": "Ca", "r²SCAN": -2.0, "HSE06": -2.0, "DD-RSH-CAM": -2.0}, {"member": "Sc", "r²SCAN": -1.0, "HSE06": -1.0, "DD-RSH-CAM": -1.0}, {"member": "V", "r²SCAN": 0.0, "HSE06": 0.0, "DD-RSH-CAM": 0.0}, {"member": "Mn", "note": "It has no larger supercell. It was also given starting structures that our other runs suggested, which other members may have lacked.", "r²SCAN": -1.0, "HSE06": -2.0}, {"member": "Fe", "r²SCAN": -1.0}, {"member": "Co", "r²SCAN": -1.0}, {"member": "Ni", "note": "In DD-RSH-CAM a state came from a start with a further trapped hole, which r²SCAN wasn't given.", "r²SCAN": -2.0}, {"member": "Cu", "r²SCAN": -2.0}, {"member": "Zn", "r²SCAN": -2.0, "HSE06": -2.0, "DD-RSH-CAM": -2.0}, {"member": "Ga", "r²SCAN": -1.0, "HSE06": -1.0, "DD-RSH-CAM": -1.0}, {"member": "Ge", "r²SCAN": 0.0, "HSE06": 0.0, "DD-RSH-CAM": 0.0}, {"member": "As", "r²SCAN": 1.0, "HSE06": 1.0, "DD-RSH-CAM": 1.0}, {"member": "Sr", "r²SCAN": -2.0, "HSE06": -2.0, "DD-RSH-CAM": -2.0}, {"member": "Y", "r²SCAN": -1.0, "HSE06": -1.0, "DD-RSH-CAM": -1.0}, {"member": "Zr", "r²SCAN": 0.0, "HSE06": 0.0, "DD-RSH-CAM": 0.0}, {"member": "Nb", "r²SCAN": 1.0, "HSE06": 1.0, "DD-RSH-CAM": 1.0}, {"member": "Mo", "r²SCAN": 2.0, "HSE06": 1.0, "DD-RSH-CAM": 1.0}, {"member": "Ru", "r²SCAN": 0.0, "HSE06": 0.0, "DD-RSH-CAM": 0.0}, {"member": "Rh", "r²SCAN": -1.0, "HSE06": -1.0, "DD-RSH-CAM": -1.0}, {"member": "Pd", "r²SCAN": -2.0, "HSE06": -2.0, "DD-RSH-CAM": -2.0}, {"member": "Cd", "r²SCAN": -2.0, "HSE06": -2.0, "DD-RSH-CAM": -2.0}, {"member": "In", "r²SCAN": -1.0, "HSE06": -1.0, "DD-RSH-CAM": -1.0}, {"member": "Sn", "r²SCAN": 0.0, "HSE06": 0.0, "DD-RSH-CAM": 0.0}, {"member": "Sb", "r²SCAN": 1.0, "HSE06": 1.0, "DD-RSH-CAM": 1.0}, {"member": "Ba", "r²SCAN": -2.0, "HSE06": -2.0, "DD-RSH-CAM": -2.0}, {"member": "Ce", "r²SCAN": 0.0}, {"member": "Er", "note": "Its 4f electrons are held in the core.", "r²SCAN": -1.0, "HSE06": -1.0, "DD-RSH-CAM": -1.0}, {"member": "Hf", "r²SCAN": 0.0, "HSE06": 0.0, "DD-RSH-CAM": 0.0}, {"member": "Ta", "r²SCAN": 1.0, "HSE06": 1.0, "DD-RSH-CAM": 1.0}, {"member": "W", "r²SCAN": 2.0, "HSE06": 2.0, "DD-RSH-CAM": 2.0}, {"member": "Re", "r²SCAN": 2.0, "HSE06": 2.0, "DD-RSH-CAM": 1.0}, {"member": "Ir", "r²SCAN": -1.0, "HSE06": -1.0, "DD-RSH-CAM": -1.0}, {"member": "Pt", "r²SCAN": 0.0, "HSE06": 0.0, "DD-RSH-CAM": -2.0}, {"member": "Au", "r²SCAN": -3.0, "HSE06": -3.0, "DD-RSH-CAM": -3.0}, {"member": "Bi", "r²SCAN": -1.0, "HSE06": -1.0, "DD-RSH-CAM": -1.0}], "agreement": {"all methods": {"on_each_member's_sign": {"agree": 30, "disagree": 0, "too_close_to_tell": 9}, "on_each_pair's_order": {"agree": 578, "disagree": 9, "too_close_to_tell": 154}}, "HSE06 against r²SCAN": {"on_each_member's_sign": {"agree": 30, "disagree": 0, "too_close_to_tell": 9}, "on_each_pair's_order": {"agree": 600, "disagree": 0, "too_close_to_tell": 141}, "mean_difference": -0.0513, "mean_absolute_difference_as_percent_of_the_mean_size": 4.1, "mean_absolute_difference_in_changes_between_members_as_percent_of_their_mean_size": 6.2}, "DD-RSH-CAM against r²SCAN": {"on_each_member's_sign": {"agree": 29, "disagree": 0, "too_close_to_tell": 9}, "on_each_pair's_order": {"agree": 557, "disagree": 9, "too_close_to_tell": 137}, "mean_difference": -0.105, "mean_absolute_difference_as_percent_of_the_mean_size": 8.3, "mean_absolute_difference_in_changes_between_members_as_percent_of_their_mean_size": 12.3}}}, {"quantity": "the distance from the guest to its nearest atom at that charge, in Å", "methods_and_checks": ["It is VASP's, in the first supercell, after a search in PBEsol, and wasn't checked against measurement. Each functional relaxes from the last one's structure, and stops once it's predicted to gain under 8 meV more (16 in r²SCAN, after its first step), so distances may be a few hundredths of an Å off its own minimum, or still the last one's."], "members": [{"member": "Li", "r²SCAN": 1.96}, {"member": "Be", "r²SCAN": 1.55}, {"member": "C", "r²SCAN": 1.27}, {"member": "Na", "r²SCAN": 2.19}, {"member": "Mg", "r²SCAN": 1.98}, {"member": "Al", "r²SCAN": 1.8}, {"member": "Si", "r²SCAN": 1.65}, {"member": "P", "r²SCAN": 1.53}, {"member": "K", "r²SCAN": 2.32}, {"member": "Ca", "r²SCAN": 2.19}, {"member": "Sc", "r²SCAN": 1.95}, {"member": "V", "r²SCAN": 1.68}, {"member": "Mn", "note": "It has no larger supercell. It was also given starting structures that our other runs suggested, which other members may have lacked.", "r²SCAN": 1.94}, {"member": "Fe", "r²SCAN": 1.83}, {"member": "Co", "r²SCAN": 1.74}, {"member": "Ni", "note": "In DD-RSH-CAM a state came from a start with a further trapped hole, which r²SCAN wasn't given.", "r²SCAN": 1.99}, {"member": "Cu", "r²SCAN": 1.99}, {"member": "Zn", "r²SCAN": 1.95}, {"member": "Ga", "r²SCAN": 1.85}, {"member": "Ge", "r²SCAN": 1.77}, {"member": "As", "r²SCAN": 1.7}, {"member": "Sr", "r²SCAN": 2.28}, {"member": "Y", "r²SCAN": 2.11}, {"member": "Zr", "r²SCAN": 1.95}, {"member": "Nb", "r²SCAN": 1.82}, {"member": "Mo", "r²SCAN": 1.74}, {"member": "Ru", "r²SCAN": 1.81}, {"member": "Rh", "r²SCAN": 2.0}, {"member": "Pd", "r²SCAN": 2.01}, {"member": "Cd", "r²SCAN": 2.13}, {"member": "In", "r²SCAN": 2.04}, {"member": "Sn", "r²SCAN": 1.97}, {"member": "Sb", "r²SCAN": 1.91}, {"member": "Ba", "r²SCAN": 2.37}, {"member": "Ce", "r²SCAN": 2.11}, {"member": "Er", "note": "Its 4f electrons are held in the core.", "r²SCAN": 2.09}, {"member": "Hf", "r²SCAN": 1.93}, {"member": "Ta", "r²SCAN": 1.84}, {"member": "W", "r²SCAN": 1.76}, {"member": "Re", "r²SCAN": 1.72}, {"member": "Ir", "r²SCAN": 2.02}, {"member": "Pt", "r²SCAN": 1.97}, {"member": "Au", "r²SCAN": 1.99}, {"member": "Bi", "r²SCAN": 2.2}]}, {"quantity": "the acceptor level, at which it turns negative, in eV above the valence-band top", "methods_and_checks": ["Each member is one guest atom in a supercell at one k-point, corrected for the cell's size, and usually by a larger cell in r²SCAN, which in narrow gaps has four. With VASP its structures were searched for in PBEsol and relaxed in r²SCAN, with rVV10 where that is named. The hybrids HSE06 and DD-RSH-CAM, in our DFT code, start mainly from those and from each other's, and r²SCAN's levels are set against HSE06's band edges, so the three aren't independent. Spin–orbit coupling is left out. Where an element has several sites, members may be on different ones. A value that isn't settled is left out, and the members' own records have further doubts. On 104 measured levels r²SCAN was 14% of the gap off on average, which passed our mark. It missed on 3d metals on a site and in Ge. On 105 measured levels HSE06 was 13% of the gap off on average, which passed our mark. It missed on 3d metals on a site, on interstitials and in Ge. On 98 measured levels DD-RSH-CAM was 16% of the gap off on average, which passed our mark. It missed on 3d metals on a site, on interstitials, in Ge, on single acceptors, on interstitial hydrogen and on 3d metals. The tests of the method as it's run here weren't blind: the calculation, and our rules for which values count, were refined after results on those cases had been seen, though nothing was fitted to them. In earlier blind tests against measurement, all three passed our mark on hydrogen and missed it on single donors, and r²SCAN passed it on 3d metals and missed it on single acceptors. A level in the gap is never negative, so the tally of signs says nothing here."], "members": [{"member": "Be", "note": "It is (0/−2) in each method.", "r²SCAN": 0.45, "HSE06": 0.53, "DD-RSH-CAM": 0.89}, {"member": "C", "note": "It is (0/−2) in DD-RSH-CAM. None was found in r²SCAN. None is counted, though there may be one, in HSE06.", "DD-RSH-CAM": 3.5}, {"member": "Na", "note": "None is counted, though there may be one, in r²SCAN. It isn't settled in HSE06 and DD-RSH-CAM."}, {"member": "Mg", "note": "A spread carrier makes it less sure in DD-RSH-CAM. It isn't settled in r²SCAN and HSE06.", "DD-RSH-CAM": 0.41}, {"member": "Al", "note": "None is counted, though there may be one, in r²SCAN. It isn't settled in HSE06.", "DD-RSH-CAM": 0.42}, {"member": "Si", "note": "None is counted, though there may be one, in r²SCAN. It isn't settled in HSE06 and DD-RSH-CAM."}, {"member": "P", "note": "It rests on a trapped carrier's orbital in r²SCAN.", "r²SCAN": 2.78, "HSE06": 3.02, "DD-RSH-CAM": 3.61}, {"member": "K", "note": "None is counted, though there may be one, in r²SCAN. It isn't settled in HSE06 and DD-RSH-CAM."}, {"member": "Ca", "note": "It is (0/−2) in each method.", "r²SCAN": 0.3, "HSE06": 0.32, "DD-RSH-CAM": 0.59}, {"member": "V", "note": "None is counted, though there may be one, in r²SCAN.", "HSE06": 2.37, "DD-RSH-CAM": 2.16}, {"member": "Cr", "r²SCAN": 1.33, "HSE06": 1.04, "DD-RSH-CAM": 0.62}, {"member": "Mn", "note": "It isn't settled in DD-RSH-CAM. It has no larger supercell. It was also given starting structures that our other runs suggested, which other members may have lacked.", "r²SCAN": 1.43, "HSE06": 0.97}, {"member": "Fe", "note": "It is (+1/−1) in r²SCAN. It isn't settled in HSE06 and DD-RSH-CAM.", "r²SCAN": 0.38}, {"member": "Co", "note": "It isn't settled in HSE06 and DD-RSH-CAM.", "r²SCAN": 0.37}, {"member": "Ni", "note": "It isn't settled in HSE06 and DD-RSH-CAM. In DD-RSH-CAM a state came from a start with a further trapped hole, which r²SCAN wasn't given.", "r²SCAN": 0.24}, {"member": "Zn", "note": "It isn't settled in r²SCAN and HSE06.", "DD-RSH-CAM": 0.46}, {"member": "Ga", "note": "None is counted, though there may be one, in r²SCAN. It isn't settled in HSE06 and DD-RSH-CAM."}, {"member": "Ge", "note": "None is counted, though there may be one, in r²SCAN. It isn't settled in HSE06 and DD-RSH-CAM."}, {"member": "As", "note": "It is (+1/−1) in each method.", "r²SCAN": 1.88, "HSE06": 1.87, "DD-RSH-CAM": 2.09}, {"member": "Sr", "note": "It is (0/−2) in HSE06 and DD-RSH-CAM. It isn't settled in r²SCAN.", "HSE06": 0.33, "DD-RSH-CAM": 0.61}, {"member": "Y", "note": "It isn't settled in r²SCAN and HSE06.", "DD-RSH-CAM": 0.48}, {"member": "Zr", "note": "None was found in each method."}, {"member": "Nb", "note": "None is counted, though there may be one, in each method."}, {"member": "Mo", "note": "None is counted, though there may be one, in each method."}, {"member": "Ru", "r²SCAN": 1.97, "HSE06": 1.98, "DD-RSH-CAM": 2.22}, {"member": "Rh", "r²SCAN": 0.93, "HSE06": 0.82, "DD-RSH-CAM": 1.04}, {"member": "Pd", "r²SCAN": 1.07, "HSE06": 0.89, "DD-RSH-CAM": 0.89}, {"member": "Cd", "note": "It is (0/−2) in each method.", "r²SCAN": 0.3, "HSE06": 0.3, "DD-RSH-CAM": 0.57}, {"member": "In", "note": "None is counted, though there may be one, in r²SCAN. It isn't settled in HSE06.", "DD-RSH-CAM": 0.48}, {"member": "Sn", "note": "None is counted, though there may be one, in r²SCAN. It isn't settled in HSE06 and DD-RSH-CAM."}, {"member": "Sb", "note": "It is (+1/−1) in each method.", "r²SCAN": 2.33, "HSE06": 2.37, "DD-RSH-CAM": 2.63}, {"member": "Ba", "note": "It is (0/−2) in each method.", "r²SCAN": 0.52, "HSE06": 0.6, "DD-RSH-CAM": 0.87}, {"member": "Ce", "note": "It isn't settled in HSE06 and DD-RSH-CAM.", "r²SCAN": 2.22}, {"member": "Er", "note": "None is counted, though there may be one, in r²SCAN. It isn't settled in HSE06. Its 4f electrons are held in the core.", "DD-RSH-CAM": 0.48}, {"member": "Hf", "note": "None was found in each method."}, {"member": "Ta", "note": "None is counted, though there may be one, in each method."}, {"member": "W", "note": "None is counted, though there may be one, in each method."}, {"member": "Re", "note": "None was found in each method."}, {"member": "Ir", "r²SCAN": 1.35, "HSE06": 1.38, "DD-RSH-CAM": 1.57}, {"member": "Pt", "note": "It is (0/−2) in each method.", "r²SCAN": 1.71, "HSE06": 1.66, "DD-RSH-CAM": 1.73}, {"member": "Au", "r²SCAN": 0.43, "HSE06": 0.29, "DD-RSH-CAM": 0.53}, {"member": "Bi", "note": "It is (+1/−1) in each method.", "r²SCAN": 0.84, "HSE06": 0.95, "DD-RSH-CAM": 1.19}], "agreement": {"margin": 0.05, "all methods": {"on_each_member's_sign": {"agree": 18, "disagree": 0}, "on_each_pair's_order": {"agree": 124, "disagree": 12, "too_close_to_tell": 15}}, "r²SCAN against DD-RSH-CAM": {"on_each_member's_sign": {"agree": 15, "disagree": 0}, "on_each_pair's_order": {"agree": 87, "disagree": 9, "too_close_to_tell": 9}, "mean_difference": -0.19, "mean_absolute_difference_as_percent_of_the_mean_size": 22.0, "mean_absolute_difference_in_changes_between_members_as_percent_of_their_mean_size": 34.4}, "HSE06 against DD-RSH-CAM": {"on_each_member's_sign": {"agree": 17, "disagree": 0}, "on_each_pair's_order": {"agree": 116, "disagree": 7, "too_close_to_tell": 13}, "mean_difference": -0.182, "mean_absolute_difference_as_percent_of_the_mean_size": 18.3, "mean_absolute_difference_in_changes_between_members_as_percent_of_their_mean_size": 22.9}}}]}